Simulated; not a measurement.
{"formula": "Ca2Ga2SiO6(OH)2", "space_group": "I-42m", "property": "Seebeck coefficient against doping and temperature", "of": {"carriers": "electrons"}, "method": {"name": "Boltzmann equation at a constant relaxation time, on r²SCAN's bands with spin–orbit coupling", "program": "The DFT code and BoltzTraP2 26.3.1", "known_error": "In our only tests with gaps over 1 eV in r²SCAN, on three oxides and TiCoSb, whose gaps reach 2.2 eV, it fell short of all 14 measured coefficients, typically by a third."}, "notes": ["BoltzTraP2 interpolated the bands from 68 k-points that symmetry leaves distinct, and misses further points near the edges by about 1 meV.", "Each mass is that of one parabolic band with as many electrons and the same conductivity or Seebeck coefficient.", "The values without an axis are for grains of all orientations side by side.", "While one sign of carrier conducts, the coefficient depends on how the relaxation time changes with energy, and not on its length. The second set of values has scattering in proportion to the density of states, which in doped crystals missed measurements by more, nearly always falling short, and sometimes had the wrong sign.", "The highest power factor is sought among the dopings of 10¹⁷ to 10²¹ per cm³ that give the coefficient the carriers' own sign, and leave the Fermi level within 0.5 eV of the gap.", "Doping only moves the Fermi level in the static crystal's bands, which is crude at 10²¹ per cm³. Phonon drag and polarons are left out, and whether the crystal can be so doped or so heated isn't calculated.", "The remaining notes are on the crystal's structure and ground state.", "The gap in r²SCAN is typically 20 to 30% too narrow, by our tests."], "caution": "Some of these results are doubtful; see the notes after them.", "values": {"net_doping_per_cm3": [1e+18, 1e+19, 1e+20, 1e+21], "seebeck_coefficient_microvolt_per_K": {"300 K": [-394, -204, -64, null], "600 K": [-484, -289, -118, null], "900 K": [-538, -342, -159, null]}, "seebeck_coefficient_with_scattering_by_density_of_states_microvolt_per_K": {"300 K": [-344, -161, -40, null], "600 K": [-434, -241, -80, null], "900 K": [-486, -290, -114, null]}, "seebeck_coefficient_by_axis_microvolt_per_K": {"a": {"300 K": [-394, -204, -64, null], "600 K": [-484, -289, -118, null], "900 K": [-538, -342, -160, null]}, "c": {"300 K": [-394, -204, -64, null], "600 K": [-484, -289, -117, null], "900 K": [-538, -341, -159, null]}}, "conductivity_over_relaxation_time_1e18_per_ohm_m_s": {"300 K": [0.06, 0.59, 5.6, null], "600 K": [0.058, 0.58, 5.5, null], "900 K": [0.056, 0.56, 5.4, null]}, "conductivity_over_relaxation_time_by_axis_1e18_per_ohm_m_s": {"a": {"300 K": [0.059, 0.59, 5.6, null], "600 K": [0.057, 0.57, 5.5, null], "900 K": [0.055, 0.55, 5.3, null]}, "c": {"300 K": [0.061, 0.6, 5.7, null], "600 K": [0.058, 0.58, 5.6, null], "900 K": [0.056, 0.56, 5.4, null]}}, "fermi_level_above_the_conduction_band_bottom_eV": {"300 K": [-0.05, 0.02, 0.16, null], "600 K": [-0.16, -0.04, 0.15, null], "900 K": [-0.29, -0.11, 0.12, null]}, "conductivity_mass_in_electron_masses": {"300 K": [0.47, 0.47, 0.5, null], "600 K": [0.49, 0.49, 0.51, null], "900 K": [0.51, 0.51, 0.53, null]}, "seebeck_mass_in_electron_masses": {"300 K": [0.46, 0.46, 0.47, null], "600 K": [0.47, 0.47, 0.47, null], "900 K": [0.47, 0.47, 0.48, null]}, "highest_power_factor_over_relaxation_time_1e10_W_per_m_K2_s": {"300 K": 2.8, "600 K": 7.7, "900 K": 14}, "doping_at_that_power_factor_per_cm3": {"300 K": 3e+19, "600 K": 8e+19, "900 K": 1e+20}, "seebeck_coefficient_at_that_power_factor_microvolt_per_K": {"300 K": -130, "600 K": -135, "900 K": -138}, "gap_of_these_bands_eV": 4.36}, "structure": {"cell": {"a": 8.935, "c": 8.91}, "sites": [["Ca", "8i", 0.1399, 0.1399, 0.3576], ["Ga", "8f", 0.2559, 0, 0], ["H", "8i", 0.1845, 0.1845, 0.6591], ["Si", "4d", 0, 0.5, 0.25], ["O", "8i", 0.1145, 0.1145, 0.6172], ["O", "8i", 0.1497, 0.1497, 0.0896], ["O", "16j", 0.0867, 0.3763, 0.8536]], "relaxed_in": "r²SCAN", "starting_structure": "a calculated one from the Materials Project"}, "ground_state": {"method": "r²SCAN", "program": "dft", "energy_above_hull_meV_per_atom": 0, "magnetic_order": "none"}, "notes_on_the_results": {"notes": ["The bands have a gap of 4.36 eV, against a gap of 4.36 eV without spin–orbit coupling.", "Within 0.3 eV of their bottom, the conduction bands have minima at Γ (one valley).", "A null Seebeck coefficient at one doping is where the Fermi level would lie over 0.5 eV beyond the gap, which wasn't calculated.", "The remaining notes are on the crystal's structure and ground state.", "The crystal's relaxation began in space group I-4 with 30 atoms in the primitive cell, and ended within 0.03 Å of the higher symmetry of space group I-42m."]}, "run_times": {"this_property": ["r²SCAN+SOC single point with band energies, 3 runs (30 atoms, 3×3×3 k-mesh): from 22 s (bands at 24 k-points) to 78 s (bands at 52 k-points) on 16 vCPUs, summing to 2.4 min.", "BoltzTraP2, band interpolation and Boltzmann transport (30 atoms, 36 bands, 68 irreducible k-points): 6 s on 4 vCPUs (AMD EPYC).", "BoltzTraP2, band interpolation and search for valleys (30 atoms, 36 bands, 68 irreducible k-points): 2 s on 4 vCPUs (AMD EPYC).", "Together these used 39 vCPU-minutes."]}}